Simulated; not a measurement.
{"property": "formation energy and charge levels of a defect in a 2D semiconductor or insulator", "host": "monolayer HfS₂ (1T)", "formula": "HfS2", "defect": "an adatom of Cr", "symbol": "Cr_ad", "series": ["Adatoms on monolayer HfS₂, with what is put in changing", "Monolayers with Cr as an adatom, with the host changing"], "method": "Plane-wave PAW DFT in our DFT code, on a free-standing monolayer that repeats only in its plane, with no symmetry and no vibrations. r²SCAN+rVV10 made 110 rough relaxations in a cell of 36 sites at one k-point, from different sites, remade bonds, random moves and net spins, and from the lowest neutral shapes among 120 relaxations in the learned potential PET-MAD and in another. r²SCAN+rVV10 relaxed the lowest few at each charge in the main cell of 108 sites at Γ, and HSE06, which has no dispersion here, relaxed the lowest few of those, and each charge's shape at the next. r²SCAN+rVV10 also tried HSE06's lowest. rev-vdW-DF2 relaxed only r²SCAN+rVV10's lowest, or failing that HSE06's. Each of these three functionals has its own lattice, which is held. Forces were brought under 0.025 eV/Å. The charges from −2 to +2 were tried. The screened hybrid is a single point on HSE06's structure. It is r²SCAN with a share of exact exchange that follows the sheet's calculated screening, from 10% at short range to 100% at long range. Spin–orbit coupling is only in the values that name it, which are single points with any moment along the normal. Each listed charge's lowest state in the main cell was tested by our DFT code's search for lower electronic states. A charged cell is corrected to a lone defect by our own form of the dielectric-slab correction (after Komsa and others, Phys. Rev. X 4, 031044), with r²SCAN+rVV10's static polarisabilities and the far atoms' potentials.", "lab_check_and_known_error": "This kind missed its lab check for levels, sites and ionisation energies, and passed it for the type of doping. The levels were measured by tunnelling in Mo and W dichalcogenides on substrates, while these sheets are free, and are themselves uncertain by 0.1 to 0.35 eV. With spin–orbit shifts added, HSE06's one-electron levels missed 21 measured depths by 0.30 eV on average (14% of the gap, against a mark of 10%), mostly by being shallower, and ordered 87% of clearly different pairs rightly. Its charge transition levels missed 12 by 0.29 eV (15%), the screened hybrid's by 0.27 (14%), and both ordered only 55% rightly. HSE06 had the measured type of doping in 24 of 26 cases, and the site, shape or spin in 10 of 14, some of them measured on thicker crystals, and two hosts' ionisation energies missed by 3% on average. Before doubtful measurements were set aside those were 25 of 29, 10 of 15 and, for three hosts, 6%. No formation energy was checked against a measurement. In r²SCAN+rVV10, and mostly in Mo and W dichalcogenides, a cell about twice as large moved formation energies and levels by 0.02 eV on average (under 1% of the mean energy or gap), though a shallow carrier's can move by 0.2. In that functional VASP repeated 49 formation energies to 0.02 eV on average (0.7% of their mean size), and 99 levels to under 0.01 eV (0.3% of the gap). In 59 cases from across this kind, a search with three times the starts found an HSE06 state that was over 0.1 eV lower (4% of a typical gap) at 10 of 195 charges, by up to 0.85 eV, though at none in a Mo or W dichalcogenide.", "definitions": "A defect counts as named while its guests stay near their sites and no other atom leaves its own by most of a bond. Other defects of the same atoms, such as swaps, weren't searched in full. Charge transition levels are thermodynamic, between the lowest shapes and spins found at each charge, and include the weakly screened energy of charging a sheet in vacuum. Of the band gaps, only the screened hybrid's and G₀W₀'s have that energy too, so a level just beyond another method's edge (a negative depth) can be inside a free sheet's gap. The screened hybrid's depths can be a few tenths of an eV too large, as its gap is mostly wider than G₀W₀'s and lacks spin–orbit coupling. A substrate or a dielectric would narrow the gap, and make donors and acceptors shallower. A carrier spreads over the cell if its mean weight on the outer half of the atoms is over 60% of that on all. A charge that is only such a carrier isn't counted, and a method that doesn't hold a charge has no value for its levels. A defect that is positive at mid-gap acts as a donor, and one that is negative as an acceptor, while a neutral one may still be a deep trap. There two charges are given where a level lies within 0.1 eV, and a neutral defect's spread carrier counts as given up. The screening length is 2π times the in-plane polarisability. One-electron levels are Kohn–Sham eigenvalues above that method's valence band, aligned by the far atoms with no charge correction. They're among the ten bands on either side of the last filled one, less those that spread over the cell. Without spin or spin–orbit coupling each holds two electrons. HSE06's solid reservoirs have r²SCAN+rVV10's cells, which are scaled to its own minimum unless they hold layers, chains or molecules. In a limit that is rich in one of the host's elements, the monolayer sets the other's, and no further compound is considered. A method in which the monolayer is unstable against its elements has no such limits. Heights count from the bent sheet, and nearest atoms are in Å from the defect's middle, with z along the normal. Moments are Hirshfeld's. A small v is a vacancy.", "notes": ["The functionals differ over magnetic metals, and HSE06 suits them least, so formation energies from metallic Cr are less sure, though the levels don't rest on that. In HSE06, r²SCAN+rVV10 and rev-vdW-DF2 that metal has 3.2, 2.4 and 0.7 μB, and a cohesion of 2.8, 3.7 and 4.3 eV an atom.", "Cr_ad(-1) has opposed moments in HSE06, which favours them, so it may be a broken-symmetry stand-in for the true spin state. Its largest moment is 4.1 μB there, and 3.9 in r²SCAN+rVV10.", "Cr_ad(-2) has opposed moments in HSE06, which favours them, so it may be a broken-symmetry stand-in for the true spin state. Its largest moment is 4.0 μB there, and 3.7 in r²SCAN+rVV10.", "In the screened hybrid the charge -2 is stable over less than 0.15 eV, which is within the method's error."], "host_values": {"lattice_constants_Å": {"HSE06": [3.649], "r²SCAN+rVV10": [3.633], "rev-vdW-DF2": [3.629]}, "bonds_in_HSE06_Å": {"Hf–S": [2.55]}, "band_gap_eV": {"HSE06": 2.18, "screened hybrid": 3.05, "r²SCAN+rVV10": 1.63, "rev-vdW-DF2": 1.22, "r²SCAN+rVV10 with spin–orbit coupling": 1.56, "G₀W₀ from r²SCAN, on HSE06's structure": 3.04}, "valence_band_from_the_vacuum_eV": {"HSE06": -7.06, "screened hybrid": -7.5, "r²SCAN+rVV10": -6.71, "rev-vdW-DF2": -6.52, "r²SCAN+rVV10 with spin–orbit coupling": -6.64}, "static_screening_length_in_r²SCAN+rVV10_Å": 101.8, "carriers_trapped_by_the_perfect_sheet": {"about": "In the same cells and methods, the sheet with no defect was searched for a pair of holes or of electrons that traps itself, from joined atoms and broken bonds, and in HSE06 for a single carrier, from a few distortions. A positive depth means that they are lower trapped than in the band, and a negative one that the state is metastable. No barrier to trapping was calculated, and none of this was checked against a measurement.", "states": [{"carriers": "two holes", "structure_in_HSE06": "Of the host's atoms, these have drawn together: S–S from 3.65 to 2.09 Å. Of the host's atoms, these have drawn apart: Hf–S from 2.55 to 3.66 Å (×2). The sheet bends by 0.2 Å across the cell.", "transition": "(+2/0)", "above_the_valence_band_eV": {"HSE06": -0.27, "screened hybrid": 0.06, "r²SCAN+rVV10": -0.7}}]}, "formation_energy_eV_per_formula_unit": {"HSE06": -5.32, "r²SCAN+rVV10": -5.21, "rev-vdW-DF2": -4.72}}, "formation_energy_when_neutral_eV": {"from bcc Cr": {"HSE06": 1.02, "r²SCAN+rVV10": 1.34, "rev-vdW-DF2": 1.67}}, "energy_released_as_the_free_neutral_atom_joins_the_sheet_eV": {"HSE06": 1.79, "r²SCAN+rVV10": 2.41, "rev-vdW-DF2": 2.67}, "charge_with_the_Fermi_level_at_mid_gap": {"HSE06": "+1", "screened hybrid": "+1", "r²SCAN+rVV10": "+1", "rev-vdW-DF2": "+1"}, "charges_stable_within_the_gap": {"HSE06": [2, 1, 0], "screened hybrid": [2, 1, 0, -1, -2]}, "charge_transition_levels": [{"transition": "(+2/+1)", "from_the_vacuum_eV": {"HSE06": -6.53, "screened hybrid": -6.6, "r²SCAN+rVV10": -6.58, "rev-vdW-DF2": -6.56, "r²SCAN+rVV10 with spin–orbit coupling": -6.58}, "above_the_valence_band_eV": {"HSE06": 0.53, "screened hybrid": 0.9, "r²SCAN+rVV10": 0.13, "rev-vdW-DF2": -0.04, "r²SCAN+rVV10 with spin–orbit coupling": 0.06}, "below_the_conduction_band_eV": {"HSE06": 1.66, "screened hybrid": 2.16, "r²SCAN+rVV10": 1.49, "rev-vdW-DF2": 1.26, "r²SCAN+rVV10 with spin–orbit coupling": 1.5}}, {"transition": "(+1/0)", "from_the_vacuum_eV": {"HSE06": -5.2, "screened hybrid": -5.21, "r²SCAN+rVV10": -5.37, "rev-vdW-DF2": -5.6, "r²SCAN+rVV10 with spin–orbit coupling": -5.36}, "above_the_valence_band_eV": {"HSE06": 1.86, "screened hybrid": 2.29, "r²SCAN+rVV10": 1.34, "rev-vdW-DF2": 0.92, "r²SCAN+rVV10 with spin–orbit coupling": 1.28}, "below_the_conduction_band_eV": {"HSE06": 0.33, "screened hybrid": 0.77, "r²SCAN+rVV10": 0.29, "rev-vdW-DF2": 0.31, "r²SCAN+rVV10 with spin–orbit coupling": 0.28}}, {"transition": "(0/-1)", "from_the_vacuum_eV": {"HSE06": -4.84, "screened hybrid": -4.85, "r²SCAN+rVV10": -5.0, "rev-vdW-DF2": -5.24, "r²SCAN+rVV10 with spin–orbit coupling": -4.99}, "above_the_valence_band_eV": {"HSE06": 2.22, "screened hybrid": 2.65, "r²SCAN+rVV10": 1.71, "rev-vdW-DF2": 1.28, "r²SCAN+rVV10 with spin–orbit coupling": 1.65}, "below_the_conduction_band_eV": {"HSE06": -0.04, "screened hybrid": 0.41, "r²SCAN+rVV10": -0.08, "rev-vdW-DF2": -0.06, "r²SCAN+rVV10 with spin–orbit coupling": -0.08}}, {"transition": "(-1/-2)", "caution": "Some of these results are doubtful; see the notes after them.", "from_the_vacuum_eV": {"HSE06": -4.46, "screened hybrid": -4.47, "r²SCAN+rVV10": -4.6, "rev-vdW-DF2": -4.86, "r²SCAN+rVV10 with spin–orbit coupling": -4.6}, "above_the_valence_band_eV": {"HSE06": 2.6, "screened hybrid": 3.02, "r²SCAN+rVV10": 2.11, "rev-vdW-DF2": 1.66, "r²SCAN+rVV10 with spin–orbit coupling": 2.04}, "below_the_conduction_band_eV": {"HSE06": -0.42, "screened hybrid": 0.03, "r²SCAN+rVV10": -0.48, "rev-vdW-DF2": -0.44, "r²SCAN+rVV10 with spin–orbit coupling": -0.48}, "notes_on_the_results": {"caution": ["The defect overlaps its images, so this value depends on the cell's size. In r²SCAN+rVV10 it moves by +0.16 eV from Γ to the zone's boundary."]}}], "agreement_of_the_methods": "HSE06, r²SCAN+rVV10 and rev-vdW-DF2 agree on the sign of the formation energy from the elements, and span 0.65 eV, or 39% of the largest. HSE06, screened hybrid, r²SCAN+rVV10 and rev-vdW-DF2 agree on its charge at mid-gap. From the vacuum, the 4 functionals' (+2/+1) levels span 0.07 eV, or 3% of HSE06's gap. From the vacuum, the 4 functionals' (+1/0) levels span 0.40 eV, or 18% of HSE06's gap. From the vacuum, the 4 functionals' (0/-1) levels span 0.40 eV, or 18% of HSE06's gap. From the vacuum, the 4 functionals' (-1/-2) levels span 0.40 eV, or 18% of HSE06's gap.", "states": [{"charge": 2, "method": "HSE06", "net_spin_μB": 4, "structure": "One Cr lies 1.16 Å beyond the sheet's outer plane of atoms, in line with a site of S on the sheet's far side along the normal, with 3 S at 2.31, 2.36 and 2.38 Å and 3 Hf at 3.47 and 3.50 (×2) Å. The sheet bends by 0.1 Å across the cell.", "largest_moments_μB": ["Cr 3.75", "S 0.06", "S 0.06"], "Bader_charges_e": ["Cr +1.26"], "one_electron_levels_in_the_gap_eV": {"HSE06": ["1.65: up, empty, 64% on Cr, 26% on S, 11% on Hf"], "r²SCAN+rVV10 with spin–orbit coupling": ["0.22: filled", "0.70: empty"]}, "charge_correction_eV": 2.14, "nearest_atoms": ["Cr 0.00 0.00 2.48", "S 1.75 1.01 1.35", "S -1.78 1.06 1.35", "S 0.03 -2.09 1.35", "Hf -1.87 -1.09 -0.23", "Hf 1.88 -1.11 -0.25", "Hf -0.01 2.18 -0.26"], "next_states_found": [{"higher_by_eV": {"HSE06": 0.1}, "net_spin_μB": 4, "structure": "One Cr lies 1.27 Å beyond the sheet's outer plane of atoms, in line with a site of Hf along the normal, with 3 S at 2.32 and 2.41 (×2) Å and 1 Hf at 3.07 Å. The sheet bends by 0.2 Å across the cell."}]}, {"charge": 1, "method": "HSE06", "net_spin_μB": 5, "structure": "One Cr lies 1.09 Å beyond the sheet's outer plane of atoms, in line with a site of S on the sheet's far side along the normal, with 3 S at 2.40 Å and 3 Hf at 3.33 Å.", "largest_moments_μB": ["Cr 4.30", "S 0.09", "S 0.09", "S 0.09", "Hf 0.06", "Hf 0.06", "Hf 0.06"], "Bader_charges_e": ["Cr +0.93"], "one_electron_levels_in_the_gap_eV": {"HSE06": ["0.06 (×2): up, filled, 67% on Cr, 28% on S, 5% on Hf", "0.54 (×2): up, filled, 58% on Cr, 34% on S, 7% on Hf"], "r²SCAN+rVV10 with spin–orbit coupling": ["0.07: filled", "0.17 (×2): filled", "0.61 (×2): filled"]}, "charge_correction_eV": 0.57, "nearest_atoms": ["Cr 0.00 0.00 2.52", "S 1.87 1.08 1.47", "S 0.00 -2.16 1.46", "S -1.87 1.08 1.46", "Hf 1.86 -1.07 -0.02", "Hf 0.00 2.15 -0.02", "Hf -1.86 -1.07 -0.02", "S 0.00 0.00 -1.39"], "next_states_found": [{"higher_by_eV": {"HSE06": 0.13}, "net_spin_μB": 5, "structure": "One Cr lies 1.38 Å beyond the sheet's outer plane of atoms, in line with a site of Hf along the normal, with 3 S at 2.49 Å and 1 Hf at 3.00 Å."}]}, {"charge": 0, "method": "HSE06", "net_spin_μB": 4, "structure": "One Cr lies 1.01 Å beyond the sheet's outer plane of atoms, in line with a site of S on the sheet's far side along the normal, with 3 S at 2.37 (×2) and 2.39 Å and 3 Hf at 3.22 and 3.27 (×2) Å.", "largest_moments_μB": ["Cr 4.21", "S 0.09", "S 0.08", "S 0.08", "Hf -0.06"], "Bader_charges_e": ["Cr +0.91"], "one_electron_levels_in_the_gap_eV": {"HSE06": ["0.01 (×2): up, filled, 62% on Cr, 32% on S, 5% on Hf", "0.50 (×2): up, filled, 55% on Cr, 36% on S, 8% on Hf", "1.91: down, filled, 56% on Hf, 41% on S"], "r²SCAN+rVV10 with spin–orbit coupling": ["0.14 (×2): filled", "0.59 (×2): filled", "1.42: filled"]}, "nearest_atoms": ["Cr 0.00 0.00 2.45", "S 0.04 -2.17 1.49", "S -1.86 1.12 1.49", "S 1.89 1.09 1.49", "Hf -1.83 -1.05 0.01", "Hf 0.02 2.15 -0.01", "Hf 1.87 -1.06 -0.01", "S 0.01 0.01 -1.38"], "next_states_found": [{"higher_by_eV": {"HSE06": 0.07}, "net_spin_μB": 6, "structure": "One Cr lies 1.05 Å beyond the sheet's outer plane of atoms, in line with a site of S on the sheet's far side along the normal, with 3 S at 2.39 Å and 3 Hf at 3.30 Å."}, {"higher_by_eV": {"HSE06": 0.2}, "net_spin_μB": 6, "structure": "One Cr lies 1.36 Å beyond the sheet's outer plane of atoms, in line with a site of Hf along the normal, with 3 S at 2.48 Å and 1 Hf at 2.99 Å."}]}, {"charge": -1, "method": "HSE06", "net_spin_μB": 3, "structure": "One Cr lies 0.93 Å beyond the sheet's outer plane of atoms, in line with a site of S on the sheet's far side along the normal, with 3 S at 2.34 and 2.36 (×2) Å and 3 Hf at 3.15 (×2) and 3.20 Å.", "largest_moments_μB": ["Cr 4.09", "Hf -0.13", "Hf -0.12", "Hf -0.12", "S 0.07", "S 0.07", "Hf -0.06"], "Bader_charges_e": ["Cr +0.88"], "one_electron_levels_in_the_gap_eV": {"HSE06": ["0.50 (×2): up, filled, 53% on Cr, 38% on S, 9% on Hf", "1.85 (×2): down, filled, 56% on Hf, 40% on S", "2.10: down, empty, 56% on Hf, 42% on S"], "r²SCAN+rVV10 with spin–orbit coupling": ["0.13 (×2): filled", "0.60 (×2): filled", "1.40 (×2): filled", "1.47: empty"]}, "charge_correction_eV": 0.37, "nearest_atoms": ["Cr 0.00 0.00 2.39", "S 0.00 -2.17 1.51", "S 1.88 1.13 1.52", "S -1.88 1.13 1.52", "Hf 1.82 -1.03 0.03", "Hf -1.82 -1.03 0.03", "Hf 0.00 2.14 0.01", "S 0.00 0.02 -1.40"]}, {"charge": -2, "method": "HSE06", "net_spin_μB": 2, "structure": "One Cr lies 0.89 Å beyond the sheet's outer plane of atoms, in line with a site of S on the sheet's far side along the normal, with 3 S at 2.33 Å and 3 Hf at 3.10 Å.", "largest_moments_μB": ["Cr 3.95", "Hf -0.18", "Hf -0.18", "Hf -0.18", "Hf -0.14", "Hf -0.14", "Hf -0.14"], "Bader_charges_e": ["Cr +0.84"], "one_electron_levels_in_the_gap_eV": {"HSE06": ["0.02 (×2): up, filled, 56% on Cr, 37% on S, 7% on Hf", "0.56 (×2): up, filled, 53% on Cr, 36% on S, 11% on Hf", "1.75: down, filled, 54% on Hf, 40% on S, 6% on Cr", "1.84 (×2): down, filled, 56% on Hf, 39% on S, 5% on Cr"], "r²SCAN+rVV10 with spin–orbit coupling": ["0.17 (×2): filled", "0.64 (×2): filled", "1.33: filled", "1.37 (×2): filled"]}, "charge_correction_eV": 1.7, "nearest_atoms": ["Cr 0.00 0.00 2.35", "S 1.90 1.10 1.55", "S 0.00 -2.19 1.55", "S -1.90 1.09 1.55", "Hf -1.80 -1.04 0.05", "Hf 0.00 2.08 0.05", "Hf 1.80 -1.04 0.05", "S 0.00 0.00 -1.42"]}], "lowest_neutral_shapes_of_the_search": [{"method": "r²SCAN+rVV10, roughly, in the small cell", "above_the_lowest_eV": 0.0, "net_spin_μB": 4, "structure": "One Cr lies 0.88 Å beyond the sheet's outer plane of atoms, in line with a site of S on the sheet's far side along the normal, with 3 S at 2.31 (×2) and 2.35 Å and 3 Hf at 3.08 and 3.20 (×2) Å."}, {"method": "r²SCAN+rVV10, roughly, in the small cell", "above_the_lowest_eV": 0.31, "net_spin_μB": 4, "structure": "One Cr lies 1.21 Å beyond the sheet's outer plane of atoms, in line with a site of Hf along the normal, with 3 S at 2.39 and 2.42 (×2) Å and 1 Hf at 2.82 Å."}, {"method": "r²SCAN+rVV10, roughly, in the small cell", "above_the_lowest_eV": 1.22, "net_spin_μB": 0, "structure": "One Cr lies 0.58 Å beyond the sheet's outer plane of atoms, in line with a site of S on the sheet's far side along the normal, with 3 S at 2.23 Å and 3 Hf at 2.84 Å."}, {"method": "r²SCAN+rVV10, roughly, in the small cell", "above_the_lowest_eV": 1.99, "net_spin_μB": 0, "structure": "One Cr lies 0.77 Å beyond the sheet's outer plane of atoms, in line with a site of Hf along the normal, with 3 S at 2.24 Å and 1 Hf at 2.40 Å."}], "run_times": ["r²SCAN+rVV10 single point in our DFT code (36 atoms): 14 s on 4 vCPUs (AMD EPYC).", "r²SCAN+rVV10 rough relaxations of the search, up to eight in turn, in our DFT code, 19 runs (37 atoms): 53 to 1,756 s each on 4 vCPUs (AMD EPYC 9755).", "relaxations with a learned potential, and not DFT (37 atoms): 13 s on one shared H100.", "relaxations with the learned potential PET-MAD, and not DFT (37 atoms): 166 s on 16 vCPUs (AMD EPYC).", "r²SCAN+rVV10 single point in our DFT code, 7 runs (108 to 109 atoms): 43 to 346 s each on 16 vCPUs (AMD EPYC, AMD EPYC 9755, Intel Xeon 6975P-C).", "r²SCAN+rVV10 relaxation in our DFT code, 13 runs (109 atoms): 174 to 649 s each on 16 vCPUs (AMD EPYC 9755, Intel Xeon 6975P-C).", "HSE06 single point in our DFT code (108 atoms): 17 s on one H200.", "HSE06 relaxation in our DFT code, 13 runs (109 atoms): 18 to 46 s each on one H100.", "HSE06 search for a lower electronic state in our DFT code, 5 runs (109 atoms): 46 to 80 s each on one H100.", "r²SCAN+rVV10 search for a lower electronic state in our DFT code, 5 runs (109 atoms): 431 to 899 s each on 16 vCPUs (AMD EPYC 9755, Intel Xeon 6975P-C, Intel Xeon Platinum 8259CL).", "screened hybrid single point in our DFT code (108 atoms): 38 s on one H200.", "screened hybrid single point with a search for a lower electronic state in our DFT code, 5 runs (109 atoms): 105 to 183 s each on one H100.", "rev-vdW-DF2 single point in our DFT code (108 atoms): 30 s on 16 vCPUs (AMD EPYC).", "rev-vdW-DF2 relaxation with a search for a lower electronic state in our DFT code, 5 runs (109 atoms): 277 to 452 s each on 16 vCPUs (AMD EPYC 9755, Intel Xeon 6975P-C).", "r²SCAN+rVV10 spin–orbit single point in our DFT code (108 atoms): 22 s on one H100.", "r²SCAN+rVV10 spin–orbit single point with a search for a lower electronic state in our DFT code, 5 runs (109 atoms): 37 to 67 s each on one H100."]}